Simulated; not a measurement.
{"step": "AlH(CH3)2* → AlH(CH3)* + CH3*", "covered_by": "PF3*, 3 in the cell, or 2.9 a nm²", "face": "IrAl(110)", "about": "Part of a network of reactions for the thermal atomic layer deposition of IrAl on itself. The slab was cut from the crystal at rev-vdW-DF2's lattice (a = 3.006 Å), and is 6.5 Å thick, with its lowest 50% of atoms held and Al and Ir outermost. In rev-vdW-DF2 it had the lowest surface energy, by only 1 to 3%, of 8 endings of 5 low-index faces that aren't polar, each in its smallest cell, at chemical potentials midway between those of the film's equilibria with its two neighbouring solids. In rev-vdW-DF2's tests of this slab with Cl, CO and an adatom, a finer k-mesh than the energies' moved an energy of adsorption by up to 0.04 eV (2.2%), a wider cell (where the site was the same) by 0.02 eV (1.0%), and more held layers by 0.08 eV (4.1%), where the percentages are of those energies' mean size.", "method": "Plane-wave PAW DFT in our DFT code. rev-vdW-DF2 made the structures and vibrations, from starts that learned potentials proposed, and r²SCAN+rVV10, optB88-vdW and RPBE are single points on those structures. optB88-vdW is close kin to rev-vdW-DF2, so their agreement shows little. RPBE has no dispersion, so it binds large fragments too weakly, to the slab and to each other. A star marks what is adsorbed. Energies are electronic, with no zero-point energy unless they say so. PET-MAD ran with D3 dispersion. The slab is Al32Ir32, with its lowest 32 atoms held, in a cell of 1.02 nm² by 25 Å, with a dipole correction. Its k-mesh is 2×2 shifted for structures and 3×3 for energies, which are extrapolated from a Gaussian smearing of 0.2 eV. Each energy had a search for lower electronic states. rev-vdW-DF2's also tested for a magnet, and the other methods have spin only where it found one. In a bond or a structure the slab's atoms are marked (s) and the layer's (l), and z is from the slab's highest atom under the layer alone. Atoms count as bonded within 1.22 times the sum of their covalent radii plus 0.1 Å, and hollows of different stacking aren't told apart. Wavenumbers are with the slab held still, so by the reduced mass the stretch of a bond to one of its atoms is too low, by up to about half where that atom is much the lighter. The layer is held still too, so the stretch of a heavy atom's bond to one of its light atoms can be several times too low. The layer's copies are spectators, and whatever the equation names is added to them. Every structure has that same count, which stay whole on the slab but are arranged anew, and its energy is taken against the layer alone, as its own search arranged it, which needn't be the lowest way. What is added can squeeze the spectators into the rest of a small cell, which can cost more than on a wide face at this coverage. Only a metal atom that is added, bare or in a complex, may bond to spectators, and not if one of its ligands is their like. Any other bond to one counts as another species, and so as another step. Whether such a layer would form, or last at a process's temperature, isn't tested here. Each reactant and product is at its lowest found, in a cell of its own with the whole layer. But AlH(CH3)2* was sought by landing the free molecule, so a lower form may lie behind a barrier. A path may pass through such a form, and the values still count from the given one.", "the_layer_alone_in_rev-vdW-DF2": {"copies_by_their_bonds": {"P to 1 Ir": 3}}, "search": "The learned potential PET-MAD began 18 scans and 40 guesses with the bonds half made, tried tops in 64 further arrangements of the spectators, and refined the lowest. A further search put DFT's top on the clean face among the spectators. Another search began from a low pose of AlH(CH3)2* that DFT had relaxed, and DFT also tried pulling that apart. DFT tried only the lowest few paths, and a lower one may exist. Moves between sites, of the spectators too, are taken to be faster than the step.", "known_errors": ["Against 15 barriers of small molecules on Ru, Rh, Ir and NiAl, derived from measurements (three are those of functionals that match molecular beams, one of them RPBE), the mean absolute error was 0.41 eV (46% of the mean size) in rev-vdW-DF2, 0.50 (55%) in r²SCAN+rVV10, 0.35 (39%) in optB88-vdW and 0.16 (18%) in RPBE. On average rev-vdW-DF2 put the 7 from the gas 0.56 eV (77%) too low, the 5 splittings on the surface 0.29 eV (31%) too low and the 3 recombinations 0.28 eV (22%) too high. In rev-vdW-DF2, 29 differences between them of over 0.2 eV (0.87 on average) were 58% off, and 86% had the right sign. So rev-vdW-DF2 missed our pass mark (0.2 eV and 25%, with differences under 50% off and 85% right in sign). RPBE met it. Trends between faces are barely tested. No measured case had a halogen, a precursor or a large ligand, or was on Mo or a silicide.", "In all 26 whole reactions that were checked against tabulated enthalpies (of metal halides, carbonyls and RuO₄), all four methods put the way from the gaseous precursor to the film too far uphill, by a mean 1.6 to 1.9 eV a molecule (47% to 57% of the mean size). Their spread doesn't show this error, and how it's shared among the steps is unknown.", "That check is of clean faces. Among spectators only two values were checked, water's binding among O on Ru and CO's barrier to burning among O on Rh (with 0.44 of a layer, against the measured 0.5), and the mean absolute error was 0.18 eV (20% of the mean size) in rev-vdW-DF2, 0.33 (37%) in r²SCAN+rVV10, 0.18 (21%) in optB88-vdW and 0.27 (30%) in RPBE. These are too few for a pass.", "A lower arrangement may exist. A fragment that is no step's reactant has seldom had such a start.", "Of 161 random states and tops on covered faces, a search twice as long from another seed found one lower by over 0.1 eV for 29 (18%), by 1.12 eV at most, and only a higher one for 25. It found one for 1 of the 2 that had none.", "In 14 random cases with no spin in the narrower cells, VASP's r²SCAN+rVV10 gave the saddles' heights over their two ends within 0.008 eV of this program's on average (1.0% of their mean size), and 0.04 eV at worst."], "outcome": "The top is a saddle that was converged on DFT's forces, with a negative curvature along its mode. DFT relaxations from its two sides gave the structures before and after it. Those could stop at 0.05 eV/Å, so either may be a shelf and no true minimum.", "top_above_the_reactants_eV": {"covered": {"rev-vdW-DF2": 0.42, "r²SCAN+rVV10": 0.34, "optB88-vdW": 0.46, "RPBE": 0.56, "range": "0.22 eV, 49% of their mean size (0.12 eV without RPBE)"}, "clean": {"rev-vdW-DF2": 0.36, "r²SCAN+rVV10": 0.28, "optB88-vdW": 0.42, "RPBE": 0.5}}, "top_above_the_free_molecule_eV": {"covered": {"rev-vdW-DF2": -2.23, "r²SCAN+rVV10": -2.73, "optB88-vdW": -2.17, "RPBE": -1.0, "range": "1.73 eV, 85% of their mean size (0.56 eV without RPBE)", "signs": "agree"}, "clean": {"rev-vdW-DF2": -2.49, "r²SCAN+rVV10": -2.95, "optB88-vdW": -2.36, "RPBE": -1.63}}, "top_above_the_products_eV": {"covered": {"rev-vdW-DF2": 0.8, "r²SCAN+rVV10": 0.77, "optB88-vdW": 0.75, "RPBE": 1.0, "range": "0.25 eV, 30% of their mean size (0.05 eV without RPBE)"}, "clean": {"rev-vdW-DF2": 0.71, "r²SCAN+rVV10": 0.71, "optB88-vdW": 0.68, "RPBE": 0.83}}, "reaction_energy_eV": {"covered": {"rev-vdW-DF2": -0.38, "r²SCAN+rVV10": -0.42, "optB88-vdW": -0.29, "RPBE": -0.44, "range": "0.15 eV, 39% of their mean size (0.13 eV without RPBE)", "signs": "agree"}, "clean": {"rev-vdW-DF2": -0.35, "r²SCAN+rVV10": -0.43, "optB88-vdW": -0.26, "RPBE": -0.32}}, "rise_of_the_top_from_the_clean_face_eV": {"rev-vdW-DF2": 0.26, "r²SCAN+rVV10": 0.21, "optB88-vdW": 0.19, "RPBE": 0.63, "range": "0.44 eV, 136% of their mean size (0.07 eV without RPBE)", "signs": "agree"}, "entrance": "PET-MAD pressed the molecule through the layer onto the slab and lifted it off in several ways, and DFT relaxed only the highest point of the lowest one or two, with the height of its centre held and springs that keep its bonds from stretching far, which can raise it. A point whose layer then moved by over 0.8 Å is passed over, so the easiest way in may be lower. It lay 3.3 Å from the slab, and at -0.31 eV against the free molecule in rev-vdW-DF2. So no clear barrier over the gas was seen, but the potential may hide one further in. The layer moved by up to 0.7 Å in that relaxation, so a point further in may lie higher.", "rates": {"about": "By transition-state theory, at kT/h over the highest in free energy of the top and the two sides, with no tunnelling, diffusion or count of equivalent paths. Where two fragments meet, a constant is per site, and is to be multiplied by both coverages. The adsorbate's atoms vibrate harmonically on a rigid slab, with imaginary modes and those under 50 cm⁻¹ raised to that, which understates the entropy of what is loosely bound. They leave out the layer's own vibrations and the entropy of its arrangements.", "°C": [200, 300, 400], "forward": {"rev-vdW-DF2_zero_point_change_to_the_top_eV": -0.03, "rev-vdW-DF2_prefactor_over_the_top_at_300_°C_per_s": "4.7e+12", "log10_rate_constant_per_s": {"rev-vdW-DF2": [8.5, 9.3, 9.8], "r²SCAN+rVV10": [9.3, 9.9, 10.3], "optB88-vdW": [8.0, 8.9, 9.5], "RPBE": [7.0, 8.0, 8.7], "range": [2.3, 1.9, 1.6], "range_without_RPBE": [1.3, 1.0, 0.8]}}, "backward": {"rev-vdW-DF2_zero_point_change_to_the_top_eV": -0.03, "rev-vdW-DF2_prefactor_over_the_top_at_300_°C_per_s": "8.3e+11", "log10_rate_constant_per_s": {"rev-vdW-DF2": [3.7, 5.1, 6.1], "r²SCAN+rVV10": [4.0, 5.4, 6.4], "optB88-vdW": [4.2, 5.6, 6.5], "RPBE": [1.5, 3.4, 4.6], "range": [2.7, 2.2, 1.9], "range_without_RPBE": [0.5, 0.5, 0.4]}}, "from_the_gas": {"about": "Of an ideal gas that is trapped at every collision, and then either leaves or takes this step, on 15 sites a nm². It assumes a free way to where the path begins, which may be a ready hole in the layer, so the real chance may be orders of magnitude lower.", "collisions_per_site_and_s_at_10_Pa": [11000.0, 9600.0, 8900.0], "log10_chance_per_collision_if_the_way_in_is_free": {"rev-vdW-DF2": [0.0, 0.0, 0.0], "r²SCAN+rVV10": [0.0, 0.0, 0.0], "optB88-vdW": [0.0, 0.0, 0.0], "RPBE": [0.0, 0.0, 0.0], "range": [0.0, 0.0, 0.0], "range_without_RPBE": [0.0, 0.0, 0.0]}}}, "in_rev-vdW-DF2": {"apart": {"AlH(CH3)2*": "Al to 2 Al and 2 Ir; H to 1 Ir", "AlH(CH3)*": "Al to 2 Al and 2 Ir; H to 1 Ir", "CH3*": "C to 1 Ir"}, "along_the_path": {"before": {"eV_against_the_top_on_the_structures_mesh": -0.27, "parting_Al1–C2_Å": 2.12, "bonded": "Al to 2 Al and 2 Ir; C to 1 Al; H to 1 Ir"}, "top": {"eV_against_the_top_on_the_structures_mesh": 0.0, "parting_Al1–C2_Å": 2.88, "bonded": "Al to 2 Al and 2 Ir; C to 1 Al; H to 1 Ir"}, "after": {"eV_against_the_top_on_the_structures_mesh": -0.56, "parting_Al1–C2_Å": 3.58, "bonded": "Al to 2 Al and 2 Ir; C to 1 Ir; H to 1 Ir"}}, "at_the_top": {"bonds_to_the_slab_Å": {"Al1–Ir(s)": [2.41, 2.59], "Al1–Al(s)": [2.82, 2.95], "C2–Al(s)": [2.1], "H10–Ir(s)": [1.64]}, "own_bonds_Å": {"Al1–C6": 1.95}, "bader_charge_e": 0.54, "bader_charges_e": {"Al1": 2.03, "C2": -0.65, "C6": -0.73}, "work_function_eV": {"the_layer_alone": 5.23, "with_it": 4.85}, "wavenumbers_cm-1": "37i 95 113 114 124 178 190 237 237 269 380 531 602 627 653 662 665 1138 1182 1369 1394 1396 1405 1960 2913 2944 2980 3004 3021 3033", "to_the_nearest_spectators_Å": ["Al1–F(l) 3.44", "Al1–F(l) 3.53", "Al1–F(l) 3.61"], "structure_Å": "Al1 0.00 0.00 1.89; C2 2.31 -1.70 2.16; H3 2.63 -0.75 2.62; H4 3.13 -2.42 2.31; H5 1.46 -2.11 2.73; C6 -0.16 0.00 3.83; H7 0.77 0.34 4.30; H8 -0.38 -1.01 4.21; H9 -0.97 0.67 4.16; H10 -1.05 -1.79 1.55; Al(s) -1.86 1.08 -0.13; Al(s) 1.71 -1.44 0.17; Ir(s) 0.72 1.02 -0.18; Ir(s) -1.01 -1.40 -0.04; F(l) 2.07 2.47 3.08; F(l) -1.43 3.03 3.00; F(l) -3.31 0.86 3.05"}}, "doubts": ["Some of these results are doubtful; see the notes after them."], "notes_on_the_results": {"doubts": ["AlH(CH3)2* on the clean face is 0.72 eV higher in rev-vdW-DF2 in the lowest pose found with no bond past the usual limit.", "On PET-MAD 61 of 112 starts of AlH(CH3)2* on the clean face broke up, so it may split as it lands. Its state is only the lowest that stayed whole.", "AlH(CH3)* on the clean face is 0.80 eV higher in rev-vdW-DF2 in the lowest pose found with no bond past the usual limit."]}, "run_times": ["a search for a fragment's layers with the learned potential PET-MAD (96 atoms): 1,671 s on 16 vCPUs (AMD EPYC).", "anneals by molecular dynamics, and relaxations with a learned potential, and not DFT (76 atoms): 103 s on one shared H100.", "relaxations with a learned potential, and not DFT (76 atoms): 1 s on one shared H100.", "rev-vdW-DF2 relaxation of a slab in our DFT code, 5 runs (76 atoms): 43 to 70 s each on 16 vCPUs (AMD EPYC, Intel Xeon).", "rev-vdW-DF2 single point on a slab in our DFT code, with a search for lower electronic states, 4 runs (76 to 86 atoms): 69 to 295 s each on 16 vCPUs (AMD EPYC, Intel Xeon).", "a search for a fragment's poses with the learned potential PET-MAD (74 atoms): 542 s on 16 vCPUs (AMD EPYC).", "a search for a step's saddles with the learned potential PET-MAD, 4 runs (74 to 86 atoms): 442 to 929 s each on 16 vCPUs (AMD EPYC, Intel Xeon).", "a search for a fragment's poses among spectators with the learned potential PET-MAD (86 atoms): 674 s on 16 vCPUs (AMD EPYC).", "rev-vdW-DF2 search for a saddle and its ends in our DFT code, with the learned potential PET-MAD choosing the steps, 4 runs (86 atoms): 1,001 to 3,801 s each on 16 vCPUs (Intel Xeon).", "r²SCAN+rVV10 single point on a slab in our DFT code, with a search for lower electronic states, 2 runs (76 to 86 atoms): 176 to 322 s each on 16 vCPUs (Intel Xeon).", "optB88-vdW single point on a slab in our DFT code, with a search for lower electronic states, 2 runs (76 to 86 atoms): 57 to 93 s each on 16 vCPUs (Intel Xeon).", "RPBE single point on a slab in our DFT code, with a search for lower electronic states, 2 runs (76 to 86 atoms): 33 to 50 s each on 16 vCPUs (AMD EPYC, Intel Xeon).", "rev-vdW-DF2 force constants of an adsorbate by finite differences in our DFT code, 2 runs (86 atoms): 448 to 457 s each on 16 vCPUs (Intel Xeon)."]}